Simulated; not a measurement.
{"formula": "EuIr2", "space_group": "Fd-3m", "property": "electric field gradients and quadrupole couplings", "method": {"name": "r²SCAN", "program": "dft", "known_error": "These runs use the DFT code's usual PAW data, as the ground state did."}, "notes": ["The gradients are for atoms at rest. Vzz is the tensor's principal value of largest size. A coupling is the size of eQVzz/h, for the isotope's tabulated quadrupole moment Q (Stone, IAEA, INDC(NDS)-0833, 2021).", "Spin–orbit coupling is left out, which can move the gradients at and beside Eu and Ir. In our tests it moved some heavy elements' by next to nothing, and Bi's in Bi₂Se₃ by over half.", "The gradients are those of the magnetic state, whose order, uneven filling of the orbitals or slight distortion can give a site a gradient or an asymmetry that the structure's symmetry forbids. Where it makes a site's atoms differ, the largest is given. An NQR line leaves out the hyperfine field of that order, which would split it.", "The remaining notes are on the crystal's structure and ground state.", "r²SCAN puts Eu's filled 4f levels too high, which narrows the gap of a compound of divalent Eu or closes it, and its volume can be 5% too small. It also binds trivalent Eu too weakly, by about 0.6 eV for each Eu atom beyond its usual error, in our test against measurement.", "r²SCAN can give a metal moments that are too large, or that the real one lacks, and can choose the wrong order."], "structure": {"origin_choice": 2, "cell": {"a": 7.616}, "sites": [["Eu", "8a", 0.125, 0.125, 0.125], ["Ir", "16d", 0.5, 0.5, 0.5]], "relaxed_in": "r²SCAN", "starting_structure": "a calculated one from the Materials Project"}, "values": {"sites": {"Eu": {"Vzz_1e21_V_per_m2": 0.0}, "Ir": {"Vzz_1e21_V_per_m2": -22.8, "asymmetry": 0.0, "Vzz_axis": "along ⟨111⟩", "isotope": "191Ir", "quadrupole_coupling_size_MHz": 449, "highest_NQR_line_MHz": 224}}}, "ground_state": {"method": "r²SCAN", "program": "dft", "energy_above_hull_meV_per_atom": 0, "magnetic_order": "ferromagnetic"}, "notes_on_the_results": {"notes": ["Among the atoms of Ir, Vzz lies along 4 different directions.", "By Löwdin's projections in the DFT code, Ir's d orbitals hold 7.92 electrons, and dxy + dx²−y² − (dxz + dyz)/2 − dz² is +0.26, with z along the axis of Vzz. These counts move charge from anions to cations, so they compare only between sites with like neighbours, and to about 0.03 electron. A positive imbalance makes Vzz more positive, but uneven p orbitals, which aren't counted, often outweigh it.", "The gradient at Ir is less sure than the known error says."]}, "run_times": {"this_property": ["r²SCAN single point with electric field gradients (6 atoms, 15×15×15 k-mesh, spin-polarised): 97 s on 4 vCPUs (Intel Xeon).", "r²SCAN single point with electric field gradients on a coarser k-mesh as a check (6 atoms, 12×12×12 k-mesh, spin-polarised): 2.1 min on 4 vCPUs (Intel Xeon).", "r²SCAN single point (6 atoms, 1,024 k-points, spin-polarised): 62 s on 4 vCPUs (AMD EPYC).", "Together these used 19 vCPU-minutes."]}}